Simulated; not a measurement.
{"formula": "K2TiHF7", "space_group": "P2_1/m", "property": "elastic stiffness", "method": {"name": "r²SCAN, from the stresses under small strains with the atoms relaxed, at 0 K", "program": "dft", "known_error": "In our tests of r²SCAN on semiconductors and insulators without moments, the bulk modulus was typically 6% from the measured one (167 crystals), and the shear modulus 4%, mostly too high (57)."}, "notes": ["The remaining notes are on the crystal's structure and ground state.", "The gap of a halide in r²SCAN is typically 25 to 35% too narrow, by our tests."], "caution": "Some of these results are doubtful; see the notes after them.", "values": {"bulk_modulus_GPa": null, "shear_modulus_GPa": null, "young_modulus_GPa": null, "poisson_ratio": null, "elastically_stable": null, "elastic_constants_GPa": null, "density_g_per_cm3": 2.71}, "structure": {"cell": {"a": 6.247, "b": 5.897, "c": 8.795, "beta": 99.77}, "sites": [["K", "2e", 0.1785, 0.25, 0.166], ["K", "2e", 0.7658, 0.25, 0.5098], ["Ti", "2e", 0.3046, 0.25, 0.7137], ["H", "2e", 0.656, 0.25, 0.957], ["F", "2e", 0.2138, 0.25, 0.4993], ["F", "2e", 0.4091, 0.25, 0.93], ["F", "2e", 0.8097, 0.25, 0.9565], ["F", "4f", 0.0989, 0.027, 0.727], ["F", "4f", 0.4908, 0.5267, 0.312]], "relaxed_in": "r²SCAN", "starting_structure": "a calculated one from the Materials Project"}, "ground_state": {"method": "r²SCAN", "program": "dft", "energy_above_hull_meV_per_atom": 0, "magnetic_order": "none"}, "notes_on_the_results": {"notes": ["A strain of about 1% moves atoms by up to 0.19 Å, too far for the stresses to be taken as linear in it, so there are no reliable elastic constants. The crystal is very soft along that motion, or unstable. Atoms of the site F3, counting that element's sites in the structure's order, move furthest, one of them roughly along b, under the strain ε₂ = +1%, ε₄ = −1.5% (x along a and y in the plane of a and b).", "A linear fit to the stresses all the same gives, in GPa, C₁₁ = 55.3, C₁₂ = 22.6, C₁₃ = 29.3, C₂₂ = 24.8, C₂₃ = 14.3, C₃₃ = 25.7, C₄₄ = 2.1, C₅₅ = 20.7, C₆₆ = 18.0, C₁₅ = 2.2, C₂₅ = 0.4, C₃₅ = −0.3, C₄₆ = 3.9 (atoms relaxed under strains of about 1%, x along a and y in the plane of a and b). Hill's mean of those gives a bulk modulus of 22.3 GPa and a shear modulus of 7.3 GPa. These numbers may be far off, and don't count as results."]}, "run_times": {"this_property": ["r²SCAN relaxation in a fixed cell for the elastic constants, 8 runs (22 atoms, 60 k-points): from 17 s (5 steps) to 29 s (8 steps) on 16 vCPUs (AMD EPYC), summing to 3.0 min."]}}